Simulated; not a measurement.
{"material": "amorphous SiO₂/largely crystalline HfO₂ with an oxide layer of 75% Cs and 25% Mg", "family": "dipole layers between amorphous silica and largely crystalline hafnia", "design": {"dopant": "Cs", "codopant": "Mg", "share": 25}, "added_cations_1e14_per_cm2": {"Cs": 5.44, "Mg": 1.81}, "method": "Learned potentials made this structure. NEP89 quenched the two films, and PET-MAD relaxed them, and then, with every mass set to 25 u, melted the middle of the stack at 5000 K, held it at 3200 K for 4.5 ps, cooled it to 1400 K in 9 ps and then to 100 K, and relaxed it. r²SCAN at 500 eV (PAW, Γ point, dipole correction) then relaxed it for up to 12 steps, towards 0.12 eV/Å. Atoms tagged 0 stayed where the potentials put them, and those tagged 2 moved as one body. The undoped stacks' and crystalline oxides' values were calculated beforehand in the DFT code, with the same PAW files. A threshold shift is the vacuum step of a blank, which is the same stack with a layer of HfO₂, less this stack's.", "check_against_measurements": "This method missed its check: for six elements, differences between mean shifts were 0.32 V off, where 0.25 was allowed and predicting no change gives 0.44. That supports a large change's direction, and not its size. The other quantities are unchecked. No measured shift was compared for Cs.", "limits": "There is no silicon channel, gate metal or fixed charge, and the layer was put at the interface by hand. The potentials have no explicit long-range electrostatics. PET-MAD's energies favour large dipoles more than r²SCAN's do, so it probably exaggerates differences between layers. The slab's free faces can set its gap. The melt's height is fixed by an assumed volume for each oxide, which the added thickness mostly repeats.", "note": "This is one small glass. Its step scatters from glass to glass by 0.6 to 1.2 V, depending on the layer, so only the mean of many is a prediction. A state's shares are as the DFT code divides it among the atoms, and another division would give other shares.", "zero_of_the_shifts": "The blank only adds HfO₂ to HfO₂, which should shift nothing, yet its vacuum step lies 0.26 ± 0.05 V from that of the stack with no layer, for an unknown cause. So the zero of these shifts is unsure by about that much, and those from the blank were mostly more negative than the measured ones.", "threshold_shift_of_all_cells_V": {"mean": -1.752, "standard_error": 0.116, "cells": 122, "mean_from_the_stack_with_no_layer": -1.481}, "r2SCAN": {"vacuum_step_hafnia_less_silica_eV": -0.368, "slab_gap_eV": 3.867, "highest_filled_state_shares": {"O": 0.93, "Si": 0.0, "Hf": 0.03, "Cs": 0.03, "Mg": 0.02}, "lowest_empty_state_shares": {"O": 0.49, "Si": 0.03, "Hf": 0.22, "Cs": 0.26, "Mg": 0.01}, "threshold_shift_V": -0.686, "largest_force_left_eV_per_angstrom": 1.888, "dopants": {"Cs": {"effective_coordination_number": 5.59, "oxygen_bond_angstrom": 3.07, "share_of_its_oxygens_on_Si": 0.67, "share_of_its_oxygens_on_Hf": 0.41}, "Mg": {"effective_coordination_number": 4.68, "oxygen_bond_angstrom": 2.034, "share_of_its_oxygens_on_Si": 0.1, "share_of_its_oxygens_on_Hf": 0.9}}, "Si_O_Si_bridges": 45, "oxygens_on_one_Si": 6, "O_O_bonds": 0}, "structure_from_the_learned_potentials": {"cell_angstrom": [10.5, 10.5, 30.0], "elements": "O Si O O O Si Si Si Si O O Si O O Si O O Si O O O Si O O O O O Si Si Si O O O O O Si O Si O Si O O O Si Si O O O Si Si O O Si O Si O O O O O O Si O O Si O O O O O O Si Hf O O Hf O Hf O Hf O O Hf O Hf O O O O O Hf Hf Hf O O Hf O O O Hf O Hf O Hf O O O O Hf Hf Hf Hf O Hf O O O Hf O O O O O Hf O Hf O O O O Hf O O O O Hf O O O O O Hf O O Cs Mg O Cs Cs O Cs O Cs Mg O O Cs", "tags": "0001011010000111101011011110001101000101110000011001111010000110010101112222112111222211111122212211222211112211122221122121221111122111212222111111111111111", "positions_angstrom": [[9.705, 2.914, 5.336], [5.353, 4.503, 6.747], [2.316, 9.972, 5.861], [6.003, 3.864, 10.694], [0.91, 6.389, 7.676], [9.045, 9.055, 10.897], [5.109, 0.459, 12.975], [0.956, 6.766, 6.077], [2.222, 7.33, 11.623], [6.154, 0.969, 7.942], [7.594, 1.298, 5.774], [10.492, 2.656, 8.486], [0.578, 3.699, 7.391], [7.588, 9.037, 9.979], [4.892, 2.676, 10.92], [1.573, 7.221, 10.112], [2.239, 10.14, 10.234], [9.18, 1.547, 6.112], [4.959, 9.993, 10.133], [6.654, 5.392, 6.367], [0.966, 3.852, 11.804], [3.611, 9.694, 10.99], [1.204, 1.643, 8.864], [6.792, 3.252, 13.504], [6.766, 2.433, 16.004], [5.597, 1.585, 11.859], [8.973, 9.294, 12.435], [7.882, 5.614, 7.373], [3.874, 9.891, 6.397], [2.011, 6.292, 8.862], [1.403, 7.981, 12.775], [6.578, 6.36, 10.037], [5.508, 2.968, 6.23], [2.713, 5.784, 11.994], [10.183, 0.298, 5.763], [0.75, 9.684, 6.326], [4.953, 0.424, 5.694], [7.781, 7.457, 9.6], [9.308, 1.839, 7.711], [2.367, 4.436, 11.166], [9.328, 2.386, 12.563], [3.53, 3.366, 11.489], [0.666, 5.363, 5.254], [6.073, 1.426, 6.377], [3.725, 6.947, 6.56], [9.153, 5.271, 6.528], [5.13, 4.514, 8.368], [2.2, 4.806, 9.576], [9.905, 3.532, 11.476], [10.303, 4.247, 6.069], [4.221, 5.457, 6.102], [9.846, 3.239, 9.89], [0.957, 0.03, 9.32], [10.14, 10.146, 10.211], [6.324, 4.828, 9.454], [3.804, 10.355, 7.961], [8.859, 4.632, 12.189], [2.442, 7.147, 5.624], [4.506, 8.368, 6.322], [0.769, 9.697, 7.959], [0.193, 8.203, 5.86], [5.762, 2.762, 14.737], [4.988, 1.386, 14.326], [7.91, 7.113, 8.023], [4.909, 0.551, 8.911], [3.644, 8.122, 11.338], [7.689, 4.542, 8.594], [4.436, 1.966, 9.542], [3.37, 6.848, 8.156], [5.901, 9.651, 13.298], [9.196, 7.403, 10.435], [8.377, 3.528, 13.379], [0.99, 6.634, 24.307], [0.982, 2.632, 22.739], [0.99, 5.157, 22.923], [4.488, 1.38, 24.32], [9.747, 1.263, 20.817], [4.49, 7.634, 20.562], [2.74, 5.483, 24.74], [4.464, 2.387, 20.59], [4.48, 0.923, 19.003], [7.965, 6.124, 19.171], [6.237, 4.043, 23.213], [6.24, 0.232, 24.746], [0.986, 1.377, 24.319], [7.986, 10.41, 22.925], [7.987, 0.902, 18.986], [3.023, 3.848, 21.062], [0.979, 0.916, 18.824], [7.916, 3.554, 18.88], [7.903, 3.936, 16.798], [2.868, 4.911, 19.268], [7.988, 6.633, 24.31], [4.485, 7.88, 22.732], [0.988, 10.412, 22.918], [8.022, 7.616, 20.553], [2.737, 2.674, 24.694], [7.983, 2.633, 22.734], [1.008, 8.969, 19.055], [2.701, 10.408, 19.468], [6.24, 7.923, 24.687], [7.987, 1.381, 24.318], [4.489, 10.408, 22.931], [2.738, 4.041, 23.218], [6.237, 1.228, 20.867], [4.602, 6.217, 19.073], [2.775, 9.08, 21.067], [8.878, 3.887, 14.863], [6.238, 9.295, 23.215], [9.737, 9.298, 23.204], [6.237, 10.286, 19.473], [9.665, 4.867, 19.317], [9.721, 9.055, 21.056], [4.489, 6.628, 24.315], [2.732, 7.926, 24.685], [9.73, 2.677, 24.696], [7.984, 7.883, 22.725], [9.767, 10.373, 19.448], [4.58, 3.651, 18.925], [9.739, 5.488, 24.737], [4.487, 5.157, 22.924], [9.451, 3.821, 21.041], [9.738, 7.928, 24.675], [6.25, 5.088, 19.43], [4.485, 2.629, 22.734], [2.737, 9.294, 23.21], [9.651, 4.748, 17.295], [7.945, 8.958, 19.074], [9.996, 6.559, 20.418], [2.716, 1.297, 20.824], [1.012, 7.813, 20.658], [9.739, 0.233, 24.735], [6.238, 5.481, 24.738], [4.51, 8.97, 19.049], [2.837, 5.029, 17.289], [8.001, 2.332, 20.602], [2.733, 0.231, 24.738], [6.244, 6.562, 20.9], [7.988, 5.16, 22.922], [0.99, 7.882, 22.721], [6.235, 2.674, 24.689], [9.736, 4.045, 23.219], [6.259, 3.77, 21.016], [6.22, 9.047, 21.058], [1.266, 2.812, 16.473], [4.579, 4.25, 16.946], [3.612, 0.086, 12.358], [0.847, 0.213, 13.139], [4.124, 7.616, 16.487], [6.378, 5.071, 17.214], [0.402, 6.078, 14.532], [2.563, 6.593, 20.401], [5.971, 6.827, 12.82], [0.992, 2.425, 20.701], [4.698, 3.88, 15.092], [1.018, 4.032, 19.309], [8.024, 10.27, 14.891]]}, "structure_after_r2SCAN": {"cell_angstrom": [10.5, 10.5, 30.0], "elements": "O Si O O O Si Si Si Si O O Si O O Si O O Si O O O Si O O O O O Si Si Si O O O O O Si O Si O Si O O O Si Si O O O Si Si O O Si O Si O O O O O O Si O O Si O O O O O O Si Hf O O Hf O Hf O Hf O O Hf O Hf O O O O O Hf Hf Hf O O Hf O O O Hf O Hf O Hf O O O O Hf Hf Hf Hf O Hf O O O Hf O O O O O Hf O Hf O O O O Hf O O O O Hf O O O O O Hf O O Cs Mg O Cs Cs O Cs O Cs Mg O O Cs", "tags": "0001011010000111101011011110001101000101110000011001111010000110010101112222112111222211111122212211222211112211122221122121221111122111212222111111111111111", "positions_angstrom": [[9.705, 2.914, 5.336], [5.353, 4.503, 6.747], [2.316, 9.972, 5.861], [5.986, 3.934, 10.671], [0.91, 6.389, 7.676], [8.969, 9.215, 10.804], [5.094, 0.842, 13.064], [0.956, 6.766, 6.077], [2.146, 7.473, 11.57], [6.154, 0.969, 7.942], [7.594, 1.298, 5.774], [10.492, 2.656, 8.486], [0.578, 3.699, 7.391], [7.554, 9.117, 9.842], [4.856, 2.784, 10.864], [1.581, 7.294, 10.044], [2.24, 10.228, 10.276], [9.18, 1.547, 6.112], [4.938, 10.05, 10.177], [6.654, 5.392, 6.367], [0.925, 3.861, 11.787], [3.6, 9.815, 11.079], [1.204, 1.643, 8.864], [6.739, 3.557, 13.411], [6.629, 3.216, 15.995], [5.597, 1.748, 11.83], [8.812, 9.544, 12.317], [7.882, 5.614, 7.373], [3.874, 9.891, 6.397], [2.011, 6.292, 8.862], [1.254, 8.316, 12.511], [6.565, 6.419, 10.03], [5.508, 2.968, 6.23], [2.516, 5.912, 12.029], [10.183, 0.298, 5.763], [0.75, 9.684, 6.326], [4.953, 0.424, 5.694], [7.754, 7.51, 9.585], [9.308, 1.839, 7.711], [2.304, 4.528, 11.2], [9.203, 2.575, 12.518], [3.508, 3.486, 11.471], [0.666, 5.363, 5.254], [6.073, 1.426, 6.377], [3.725, 6.947, 6.56], [9.153, 5.271, 6.528], [5.13, 4.514, 8.368], [2.169, 4.84, 9.6], [9.853, 3.639, 11.412], [10.303, 4.247, 6.069], [4.221, 5.457, 6.102], [9.846, 3.272, 9.85], [0.974, 0.05, 9.309], [10.111, 10.236, 10.147], [6.326, 4.883, 9.446], [3.804, 10.355, 7.961], [8.823, 4.799, 11.964], [2.442, 7.147, 5.624], [4.506, 8.368, 6.322], [0.769, 9.697, 7.959], [0.193, 8.203, 5.86], [5.671, 3.328, 14.681], [4.866, 1.918, 14.294], [7.91, 7.113, 8.023], [4.909, 0.551, 8.911], [3.611, 8.232, 11.426], [7.689, 4.542, 8.594], [4.412, 1.988, 9.524], [3.37, 6.848, 8.156], [5.907, 10.123, 13.553], [9.144, 7.531, 10.476], [8.311, 3.811, 13.241], [1.211, 9.046, 23.351], [1.203, 5.044, 21.783], [1.211, 7.569, 21.967], [4.709, 3.792, 23.363], [10.041, 3.599, 19.84], [4.738, 10.012, 19.543], [2.961, 7.896, 23.783], [4.65, 4.713, 19.724], [4.631, 3.304, 18.098], [8.15, 8.48, 18.01], [6.458, 6.455, 22.257], [6.461, 2.644, 23.79], [1.207, 3.789, 23.363], [8.207, 12.823, 21.969], [8.345, 3.435, 17.789], [3.156, 6.195, 20.108], [1.229, 3.23, 17.752], [7.992, 5.873, 18.338], [8.017, 4.945, 16.45], [3.12, 7.209, 18.268], [8.209, 9.045, 23.354], [4.706, 10.293, 21.776], [1.209, 12.824, 21.962], [8.251, 10.0, 19.507], [2.958, 5.086, 23.738], [8.204, 5.045, 21.778], [1.202, 11.293, 18.075], [2.912, 12.767, 18.506], [6.462, 10.335, 23.731], [8.208, 3.794, 23.362], [4.71, 12.82, 21.974], [2.959, 6.454, 22.262], [6.51, 3.575, 19.784], [4.862, 8.529, 18.09], [2.993, 11.431, 20.09], [8.904, 4.316, 14.614], [6.459, 11.707, 22.259], [9.958, 11.71, 22.248], [6.419, 12.692, 18.327], [9.797, 7.095, 18.347], [9.943, 11.433, 20.072], [4.71, 9.04, 23.358], [2.953, 10.338, 23.728], [9.951, 5.09, 23.739], [8.205, 10.295, 21.768], [10.066, 12.754, 18.429], [4.808, 5.93, 18.13], [9.96, 7.9, 23.781], [4.708, 7.569, 21.968], [9.762, 6.172, 20.13], [9.959, 10.34, 23.718], [6.47, 7.367, 18.517], [4.706, 5.041, 21.778], [2.958, 11.706, 22.254], [9.632, 6.147, 16.57], [8.217, 11.411, 18.056], [10.159, 8.93, 19.346], [2.865, 3.646, 19.88], [1.202, 10.132, 19.688], [9.96, 2.646, 23.779], [6.459, 7.894, 23.782], [4.744, 11.34, 18.03], [3.217, 6.99, 16.275], [8.289, 4.605, 19.817], [2.954, 2.643, 23.782], [6.523, 8.942, 19.892], [8.208, 7.572, 21.966], [1.211, 10.294, 21.765], [6.456, 5.086, 23.732], [9.957, 6.457, 22.262], [6.355, 6.182, 20.192], [6.446, 11.455, 19.998], [1.534, 4.834, 15.198], [4.768, 5.796, 16.125], [3.643, 0.247, 12.434], [0.774, 0.567, 12.98], [3.412, 9.741, 15.612], [6.646, 6.298, 16.166], [-0.878, 7.249, 13.882], [2.778, 8.981, 19.291], [5.88, 7.242, 12.971], [1.259, 4.919, 19.782], [4.635, 4.522, 14.785], [1.216, 6.523, 18.337], [8.09, 10.744, 15.059]]}, "run_times": ["melt and quench of 2 cells with the learned potential PET-MAD, 64 runs (157 atoms): 2,923 to 5,324 s each on 4 vCPUs (AMD EPYC, Intel Xeon).", "r²SCAN relaxation, 126 runs (157 atoms): 111 to 1,093 s each on 16 vCPUs (AMD EPYC, Intel Xeon).", "HSE06 single point, 4 runs (157 atoms): 379 to 848 s each on 16 vCPUs (AMD EPYC, Intel Xeon)."]}